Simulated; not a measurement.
{"formula": "LiMg2InSe4", "space_group": "Pmn2_1", "property": "point defect", "of": {"defect": "Zn on In's site"}, "method": {"name": "HSE06 supercell at one k-point, with the atoms held where r²SCAN+rVV10 left them after a search in PBEsol, and corrected for its size", "program": "VASP 6.6.1, with our DFT code for the band gap and the permittivities, and pydefect 0.10.1 for the correction", "known_error": "Only two deep acceptors' levels were checked, which were 0.06 and 0.13 eV deeper than measured; it binds localised holes less deeply than our study in r²SCAN, by up to 2 eV in the widest gaps."}, "notes": ["Charges from +3 to −1 were calculated, in a supercell of 48 atoms whose images lie 9.9 Å apart. There, at one mean-value k-point, away from Γ, VASP relaxed 16 defect structures with PBEsol, and then, with r²SCAN+rVV10, the best at each charge that the defect held. A relaxation stops, often at its first step in the second functional, once it is predicted to gain under 4 meV more in the first or 8 meV in the second, and that gain is counted. One that runs out of steps may have up to 50 meV left. The size correction (after Kumagai and Oba) uses a static permittivity of 7.0 to 7.6 by axis.", "This Zn has no valence electron left to give once the defect's charge is −1, so at +1 the further holes are on the host's atoms. Only the nearest neighbours are listed, so longer bonds may be left out.", "The remaining notes are on the crystal's structure and ground state.", "The gap in r²SCAN+rVV10 is typically 20 to 30% too narrow, by our tests."], "caution": "Some of these results are doubtful; see the notes after them.", "structure": {"cell": {"a": 8.431, "b": 7.248, "c": 6.813}, "sites": [["Li", "2a", 0, 0.1624, 0], ["Mg", "4b", 0.2486, 0.3324, 0.4988], ["In", "2a", 0, 0.8309, 0.4977], ["Se", "2a", 0, 0.1668, 0.6269], ["Se", "2a", 0, 0.8313, 0.1171], ["Se", "4b", 0.246, 0.3326, 0.1211]], "relaxed_in": "r²SCAN+rVV10", "starting_structure": "a calculated one from the Alexandria database"}, "values": {"host_band_gap_eV": 3.11, "stable_charges": null, "transition_levels": [{"charges": "+1/-1", "above_valence_band_eV": null, "below_conduction_band_eV": null}]}, "ground_state": {"method": "r²SCAN+rVV10", "program": "our DFT code", "energy_above_hull_meV_per_atom": 13, "magnetic_order": "none"}, "notes_on_the_results": {"notes": ["VASP then ran HSE06 on four of the defect's structures and on the perfect cell, with the atoms held. Those are the states that were stable in r²SCAN or might become so, and the hybrid hasn't tested any other charge. The valence-band top is the perfect cell's highest level, moved by r²SCAN's step from its k-point to the true top, and the gap of 3.1 eV is HSE06's by our DFT code.", "As the Fermi level rises through the gap, the defect's charge seems to go from +1 to −1. (+1/−1) isn't settled: at a charge of 0, the study in r²SCAN, with self-interaction taken out, traps its hole, and the hybrid binds it less than that study does, and by under 0.6 eV if at all, on a structure from that study. Whatever that state's energy, the charges +1 and −1 cross 0.52 eV above the valence-band top and 2.59 eV below the conduction-band bottom, so the acceptor level is at least that deep. The charge of +1 may not be stable at all, since the state at a charge of 0 may lie lower.", "Counting from the valence-band top, the study from r²SCAN+rVV10's energies, in the same gap, has (0/−1) at 0.91 eV. That study's energy at a charge of 0 isn't plain r²SCAN's, whose self-interaction tends to spread a carrier. The trapped hole's energy is taken from its orbital, as calculated in the same structure without that carrier.", "At a charge of −1, it has 4 Se at 2.47 Å, where In had 4 Se at 2.59 Å. At a charge of +1, it has 4 Se at 2.35 to 2.55 Å, where In had 4 Se at 2.59 Å, and lies 0.5 Å off the site, and 2 Se atoms have moved 0.9 to 1.0 Å off their sites, and two Se have formed a bond of 2.44 Å.", "With self-interaction taken out, the study in r²SCAN traps a hole 0.91 eV from the valence-band top, at a charge of 0. Methods can differ by half an eV or more on such a carrier, even on one structure.", "These further numbers aren't settled. A state at a charge of 0 isn't counted, since a carrier is bound less than in r²SCAN with its self-interaction taken out. If it is counted, then by HSE06's own states, at +1, 0 and −1, the metastable (0/−1) lies 0.47 eV above the valence-band top.", "No starting structure put a second hole into the first one's distortion, so a state with two may lie lower than any here, which would deepen its level or add one.", "HSE06 often makes so wide a gap too narrow, by a few tenths of an eV or, in the widest, by over 2 eV, so levels may lie further from one edge or both than is given, and one just inside the true gap may be missed."]}, "run_times": {"this_property": ["Our DFT code, r²SCAN single point, 2 runs (16 atoms): 16 s (24 k-points) and 33 s (96 k-points) on 4 vCPUs (Intel Xeon).", "Our DFT code, r²SCAN single point with band energies (16 atoms, 24 k-points, bands at 54 k-points): 28 s on 16 vCPUs (Intel Xeon).", "Our DFT code, r²SCAN single point with band energies, 2 runs (16 atoms, bands at 4 k-points): 20 s (24 k-points) and 26 s (54 k-points) on 4 vCPUs (Intel Xeon).", "Our DFT code, HSE06 single point with band energies (16 atoms, 36 k-points, bands at 2 k-points): 3.5 min on 16 vCPUs (Intel Xeon).", "Our DFT code, r²SCAN DFPT Γ-point phonons, permittivity and Born charges with their ground state (16 atoms, 36 k-points, further k-points of its own for the field's response): 2.1 min on 16 vCPUs (Intel Xeon).", "pydefect, finite-size charge corrections, 26 runs: 2 to 3 s each on 4 vCPUs, summing to 63 s.", "Its runs, timed or not, include those on the perfect crystal, and the semilocal search for the defect's structures."]}}